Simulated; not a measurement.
{"formula": "Tl2Cu2S3", "space_group": "Pnma", "property": "band gap", "method": {"name": "HSE06, without phonons or spin–orbit coupling, but for the values that name the coupling", "program": "dft", "known_error": "In our tests on 80 compounds of Cu or Ag, HSE06 missed the measured gap by 0.35 eV on average, and was usually too narrow."}, "notes": ["HSE06's band edges were sought on its k-mesh, at points where the ground state's bands lie at or near their edges, and where its own levels pointed to a narrower gap. So a place that symmetry doesn't fix is usually taken from those bands, and is only rough.", "The change that spin–orbit coupling makes to the gap is from HSE06 made self-consistent with it.", "Coordinates of k are in the reciprocal axes of the conventional cell."], "caution": "The crystal's structure or ground state is in some doubt; see the notes after the results.", "values": {"band_gap_eV": 0.85, "gap_type": "direct", "valence_top_at": "near k = (0, 0, 0.33)", "conduction_bottom_at": "near k = (0, 0, 0.33)", "least_direct_gap_eV": 0.85, "band_gap_with_spin_orbit_eV": 0.85, "least_direct_gap_with_spin_orbit_eV": 0.85}, "structure": {"cell": {"a": 12.509, "b": 3.981, "c": 12.446}, "sites": [["Tl", "4c", 0.0663, 0.25, 0.2555], ["Tl", "4c", 0.1752, 0.25, 0.5804], ["Cu", "4c", 0.2021, 0.25, 0.8498], ["Cu", "4c", 0.4256, 0.25, 0.4754], ["S", "4c", 0.1253, 0.25, 0.056], ["S", "4c", 0.3635, 0.25, 0.2953], ["S", "4c", 0.381, 0.25, 0.8793]], "relaxed_in": "r²SCAN", "starting_structure": "a calculated one from the Materials Project"}, "ground_state": {"method": "r²SCAN", "program": "dft", "energy_above_hull_meV_per_atom": 38, "band_gap_eV": 0.26, "band_gap_with_spin_orbit_eV": 0.26, "magnetic_order": "none"}, "notes_on_the_results": {"notes": ["The coupling changes the ground state's gap by at most a third, and on average narrows its direct gaps by under a third of the least one, so the bands are taken not to be inverted by it.", "The remaining notes are on the crystal's structure and ground state.", "The ground state's band edges weren't searched for again with spin–orbit coupling, so its gap with that may be too wide."]}, "run_times": {"this_property": ["HSE06 single point with band energies, 6 runs (28 atoms, 24 k-points): from 53 s (bands at 6 k-points) to 89 s (bands at 10 k-points) on 32 vCPUs, summing to 6.0 min.", "HSE06 single point with band energies, 3 runs (28 atoms, 6 k-points): from 40 s (bands at 6 k-points) to 46 s (bands at 7 k-points) on 16 vCPUs, summing to 2.1 min.", "HSE06 single point, 2 runs (28 atoms, 24 k-points): 27 to 37 s each on 32 vCPUs.", "HSE06 single point (28 atoms, 6 k-points): 16 s on 16 vCPUs (AMD EPYC).", "HSE06+SOC single point with band energies, 3 runs (28 atoms, 24 k-points): from 8.9 min (bands at 2 k-points) to 14 min (bands at 8 k-points) on 32 vCPUs (Intel Xeon), summing to 36 min.", "Together these used 23 vCPU-hours."]}}